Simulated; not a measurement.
{"formula": "C6H15NO4", "space_group": "P-3", "property": "relaxed structure and formation energy", "method": {"name": "r²SCAN+rVV10", "program": "dft", "known_error": "On molecular and organic crystals with hydrogen in our tests, none with a Hubbard U, it put 14 formation energies 0.1 eV per atom below their measured enthalpies, and made volumes 5% too small, on average. Its competing phases and elements may have used any of our builds. Put on one zero, their energies agreed within 0.13 meV per atom in nine of ten, but about one magnetic run in fifty ended in another state."}, "notes": ["The hull is built from a list of measured and predicted phases of these elements, in the same method. Most of those were relaxed by a learned potential and then loosely by DFT, which in a few left the potential's cell as it was.", "The formation energy leaves out zero-point energy, which matters with so much hydrogen.", "The cohesive energy is relative to free atoms, and not to free molecules.", "An organic compound can lie far above the hull and still keep, since its bonds change only over high barriers.", "The groups are judged by their atoms' distances, and leave out bonds to metals.", "A label such as C1 counts that element's sites, in the structure's order.", "The formation energy is relative to graphite, H₂ molecules, O₂ molecules and N₂ molecules.", "In a crystal of molecules, the gap in r²SCAN+rVV10 was typically 35 to 45% narrower than by G₀W₀ in our tests."], "structure": {"cell": {"a": 8.126, "c": 6.532}, "sites": [["C", "6g", 0.0556, 0.3281, 0.2328], ["C", "6g", 0.1352, 0.5396, 0.2698], ["H", "6g", 0.0464, 0.5864, 0.1934], ["H", "6g", 0.0797, 0.3018, 0.0738], ["H", "6g", 0.1217, 0.2709, 0.3338], ["H", "6g", 0.1397, 0.5695, 0.4331], ["H", "6g", 0.2049, 0.732, 0.825], ["O", "2d", "1/3", "2/3", 0.9775], ["O", "6g", 0.1412, 0.7677, 0.7199], ["N", "2d", "1/3", "2/3", 0.1906]], "relaxed_in": "r²SCAN+rVV10", "before_relaxation": {"source": "a measured one from the Crystallography Open Database", "space_group": "P-3", "cell": {"a": 8.24, "c": 6.757}, "sites": [["C", "6g", 0.0592, 0.3335, 0.2357], ["C", "6g", 0.1398, 0.5432, 0.2696], ["H", "6g", 0.06, 0.58, 0.205], ["H", "6g", 0.083, 0.311, 0.104], ["H", "6g", 0.117, 0.288, 0.325], ["H", "6g", 0.141, 0.565, 0.407], ["H", "6g", 0.21, 0.73, 0.823], ["O", "2d", "1/3", "2/3", 0.9881], ["O", "6g", 0.1414, 0.7633, 0.7275], ["N", "2d", "1/3", "2/3", 0.1934]]}}, "values": {"formation_energy_eV_per_atom": -0.365, "energy_above_hull_meV_per_atom": 236, "cohesive_energy_eV_per_atom": 4.11, "band_gap_eV": 5.94, "gap_is_direct": false, "least_direct_gap_eV": 6.04, "density_g_per_cm3": 1.47, "volume_Å3_per_atom": 7.18, "magnetic_order": "none", "covalent_groups_of_non_metals_per_formula_unit": {"C6H15NO4": 1}, "dimensions_of_bonding": 0, "is_polar": false, "nearest_neighbours_Å": {"H–O": 0.99, "C–H": 1.09, "O–N": 1.39}, "neighbours": {"C1": "2 H at 1.09 and 1.10 Å (108° apart), 1 O at 1.42 Å and 1 C at 1.52 Å (O–C–C 108°)", "C2": "2 H at 1.09 Å (109° apart), 1 N at 1.50 Å and 1 C at 1.52 Å (N–C–C 115°)", "H1, H2, H3 and H4": "1 C at 1.09 to 1.10 Å", "H5": "1 O at 0.99 Å, facing 1 O at 1.71 Å (O–H···O 172°)", "O1": "1 N at 1.39 Å", "O2": "1 H at 0.99 Å and 1 C at 1.42 Å", "N": "1 O at 1.39 Å and 3 C at 1.50 Å"}, "lowest_mixture_of_other_formulas": [{"formula": "H2O", "space_group": "R-3", "share_of_atoms": 0.346, "formation_energy_eV_per_atom": -1.067, "structure_is_from": "the Materials Project"}, {"formula": "NH3·H2O", "space_group": "Pbca", "share_of_atoms": 0.269, "formation_energy_eV_per_atom": -0.675}, {"formula": "CH4", "space_group": "I-43m", "share_of_atoms": 0.192, "formation_energy_eV_per_atom": -0.258, "structure_is_from": "the Materials Project"}, {"formula": "C", "share_of_atoms": 0.192}], "energy_above_that_mixture_meV_per_atom": 236}, "measured": ["Measured at 300 K: a = 8.240 Å and c = 6.757 Å (Doklady Chemistry, 2014; COD 1529236). The relaxed volume is 6.0% smaller. In the measured cell, the relaxed fractional coordinates put every atom but H within 0.08 Å of its measured place, and every H within 0.22 Å. A measured place of H is often rough, above all where it was found with X-rays, which hardly see H and put it too near the atom that it is bonded to.", "Measured: volume 7.64 Å³/atom (300 K, diffraction)."], "notes_on_the_results": {"notes": ["DFT reaches this structure both by itself and after a learned potential has taken the relaxation's first steps. No distortion of lower symmetry was looked for, except any that an order of spins or orbitals brings, so the crystal may be unstable against one.", "Its volume ends 6% smaller than in the measured structure from which it began. The calculation leaves out thermal and zero-point expansion.", "The strongest bonds, judged by their lengths, form separate C₆H₁₅O₄N groups, and the shortest contact between those is H–O at 1.71 Å. Between atoms other than H it is O–O at 2.69 Å.", "Another structure of this formula, a measured one (COD 7205614) in space group C2, made of separate C₆H₁₃O₂N and H₂O₂ groups, lies 43 meV per atom below the crystal. That structure has a formation energy of −0.408 eV per atom and 7.8 Å³ per atom, and is listed with 52 atoms in its primitive cell. On its own mesh of k-points, that structure's gap is 4.9 eV in r²SCAN+rVV10.", "The relaxed crystal is itself among the listed phases, and the Materials Project or the COD lists a sample in its space group.", "No moments survive from a start with parallel spins.", "The band gap is indirect, from A to Γ. The least direct gap lies at a point near k = (0, 0, 0.11). Here k is in the reciprocal axes of the conventional cell."]}, "run_times": {"relaxation_and_ground_state": ["The learned potential PET-MAD, first guess at the structure, which DFT may not use (52 atoms): 19 s on 4 vCPUs (Intel Xeon).", "r²SCAN+rVV10 single point, 2 runs (52 atoms, 36 k-points, spin-polarised): 11 to 19 s each on 16 vCPUs (Intel Xeon).", "r²SCAN+rVV10 relaxation, 4 runs (52 atoms): from 6 s (18 k-points, 5 steps) to 16 s (36 k-points, 10 steps) on 16 vCPUs, summing to 45 s.", "r²SCAN+rVV10 single point with band energies, 2 runs (52 atoms, 36 k-points): 8 s (bands at 59 k-points) and 10 s (bands at 26 k-points) on 16 vCPUs (Intel Xeon).", "Together these used 26 vCPU-minutes."]}}